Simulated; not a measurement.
{"formula": "SrAl2Si2", "space_group": "Pnma", "property": "Bader charges", "method": {"name": "r²SCAN, with Bader's analysis of the density", "program": "our DFT code", "known_error": "In our tests on over 100 crystals, our DFT code's and VASP's mean charges of an element differed by 0.01 e in the median, and by about 0.3 e at most, in perchlorates, where our DFT code's match a calculation with all the electrons."}, "notes": ["A Bader charge is not an oxidation state: in a salt it's usually smaller, and in an alloy it also counts how the atoms share the space.", "Our own script averages the atoms' charges, and gives any maximum of the density on a bond between two like atoms of a non-metal or metalloid to those atoms.", "Electrons between the atoms, as in an electride, count as an atom's unless the density has a maximum there."], "caution": "The crystal's structure or ground state is in some doubt; see the notes after the results.", "structure": {"cell": {"a": 10.018, "b": 4.133, "c": 10.744}, "sites": [["Sr", "4c", 0.2498, 0.25, 0.1801], ["Al", "4c", 0.404, 0.25, 0.453], ["Al", "4c", 0.4564, 0.25, 0.8877], ["Si", "4c", 0.0219, 0.25, 0.8376], ["Si", "4c", 0.1543, 0.25, 0.4636]], "relaxed_in": "r²SCAN", "starting_structure": "a guess, made by putting other elements into another crystal's structure, and relaxing or resizing it with learned potentials"}, "values": {"mean_charges_e": {"Sr": 1.42, "Al": 1.76, "Si": -2.47}, "mean_basin_volumes_Å3": {"Sr": 19.9, "Al": 9.0, "Si": 36.7}}, "ground_state": {"method": "r²SCAN", "program": "our DFT code", "energy_above_hull_meV_per_atom": 31, "magnetic_order": "none"}, "notes_on_the_results": {"notes": ["The remaining notes are on the crystal's structure and ground state.", "The crystal lies 31 meV per atom above another structure of this formula, one from the Materials Project in space group P-3m1.", "The ground state's bands, in r²SCAN, touch or overlap only slightly, and that functional can close a real gap."]}, "run_times": {"this_property": ["Our DFT code, r²SCAN single point with Bader charges (20 atoms, 216 k-points): 16 s on 16 vCPUs (AMD EPYC)."]}}